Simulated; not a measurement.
{"material": "PbSnO₃/SrHf₀.₇₅Ti₀.₂₅O₃ on PbSnO₃(001)", "family": "junctions of perovskite oxides", "design": {"substrate": "PbSnO3", "face": "001", "first": "PbSnO3", "second": "SrHf0.75Ti0.25O3"}, "junction": "PbSnO₃/SrHf₀.₇₅Ti₀.₂₅O₃ on PbSnO₃(001)", "structure": "perovskite", "substrate": "PbSnO₃", "face": "(001)", "method": {"program": "dft", "version": "0.2.0 for most permittivities and relaxations of superlattices", "settings": "PAW at 520 eV. Each layer is relaxed in r²SCAN as a strained bulk crystal. Its band edges are those of a dielectric-dependent hybrid, which is PBE0 with its share of exact exchange set once to the inverse of the layer's electronic permittivity in r²SCAN. r²SCAN adds the shifts from a finer k-mesh and from spin–orbit coupling. The potentials at the atoms of an r²SCAN superlattice line up the two layers, whose middles are held while the interfaces relax, and the barriers are the mean of its two interfaces'."}, "check_against_measurements": {"summary": "The barrier for holes was compared with five measured junctions (Schafranek et al., 2011; Treske et al., 2015; Baniecki et al., 2017; Kim et al., 2019; Hoffmann et al., 2026), which are too few for a verdict. Two of the five are photoemission values that their authors think 0.3 and 0.4 eV too small, and two more junctions were left out since laboratories disagree. Its mean error was 0.58 eV in a value, more than the measured values' mean size of 0.34 eV, and 0.43 eV in a change between two junctions, which beats predicting no change (0.73 eV) only through one of the five. Two barriers calculated as 1.1 eV were measured as 0.16 and 0.30 eV, and one calculated as −0.54 eV as 0.15 eV. HSE06, which hadn't been chosen beforehand, did better on the same five, with 0.37 eV in a value and 0.16 eV in a change. The barrier for electrons did worse than predicting no change, with a mean error of 1.2 eV on six junctions, whose values were derived from valence offsets and gaps, or from tunnelling fits that their authors call underestimates (Kim et al., 2017 and 2019; Cho et al., 2021). Alloys and the gaps are unchecked.", "properties": {"barrier for holes": {"bar": "missed, with too few cases, an error in a change of 0.43 eV, against a bar of 0.35 and 0.73 for predicting no change, and an error in a value of 0.58 eV, against a bar of 0.17", "least_change_taken_as_resolved": "0.75 eV"}}, "failed": {"barrier for electrons": "an error in a change of 0.83 eV, against a bar of 0.13 and 0.27 for predicting no change"}}, "warnings": "An alloy is one small ordered cell, the interfaces are undoped, and the atoms don't vibrate. Whether a layer could be grown, or would relax its strain, separate or take another structure, is untested. Each bulk layer keeps a centre of inversion, so a ferroelectric is calculated unpolarised. The superlattice's free planes can polarise. In five junctions with a titanate, barring their moves in the plane changed the r²SCAN line-up by up to 0.05 eV. Relaxed in the DFT code's r²SCAN, eleven alloys' lattice constants lay from 0.1% below to 0.8% above the interpolated ones, so an alloy's strains can be out by that much. Two B cations in equal amounts are in rock-salt order, whose gap may be far from a random alloy's. The layers share an AO plane at one interface and a BO₂ plane at the other, and the barriers are the mean of the two. Those planes leave no charge even where the cations' valences differ, so any electron gas is left out.", "definitions": "The barrier for electrons is the second layer's conduction edge less the first's, and that for holes is the first's valence edge less the second's. Of the four methods, the last is the result, and the only one that the check against measurements speaks of. The substrate only sets the lattice in the plane. Strain is positive under tension, against a lattice that in an alloy is interpolated linearly between calculated ones.", "barriers_from_the_first_layer_into_the_second_eV": {"r²SCAN": {"electrons": 0.468, "holes": 0.484}, "HSE06": {"electrons": 0.769, "holes": 0.639}, "dielectric-dependent hybrid": {"electrons": 0.919, "holes": 0.881}, "that hybrid with spin–orbit coupling": {"electrons": 0.948, "holes": 0.868}}, "calculated_alignment": "straddling (type I)", "layers": [{"material": "PbSnO₃", "is_an_ordered_model_of_an_alloy": false, "strains_along_the_cell_vectors_in_the_plane_percent": [0.0, 0.0], "principal_strains_in_the_plane_percent": [0.0, 0.0], "strain_along_the_growth_percent": -0.24, "mean_bonds_A": {"Sn–O": 2.066}, "mean_B_O_B_angles_degrees": {"in the plane": 160.4, "across the plane": 159.3}, "electronic_permittivity_r2scan": 5.58, "share_of_exact_exchange": 0.179, "orbitals_of_the_edges_r2scan": {"valence": {"O 2p": 0.794, "Pb 6s": 0.194, "Pb 6p": 0.005}, "conduction": {"O 2s": 0.125, "O 2p": 0.263, "Sn 5s": 0.56, "Pb 6s": 0.045, "Pb 6p": 0.006}}, "gap_eV": {"r²SCAN": 2.191, "HSE06": 2.878, "dielectric-dependent hybrid": 3.022, "that hybrid with spin–orbit coupling": 3.003}, "structure_before_relaxing_A": {"symbols": ["O", "O", "O", "O", "O", "O", "O", "O", "O", "O", "O", "O", "Sn", "Sn", "Sn", "Sn", "Pb", "Pb", "Pb", "Pb"], "cell": [[5.759, 0.0, 0.0], [0.0, 5.759, 0.0], [0.0, 0.0, 8.144]], "positions": [[1.295775, 1.583725, -0.203611], [4.175275, 1.295775, 0.203611], [1.583725, 4.463225, -0.203611], [4.463225, 4.175275, 0.203611], [0.287934, 0.0, 2.036], [2.591566, 2.8795, 2.036], [1.295775, 1.583725, 4.275611], [4.175275, 1.295775, 3.868389], [1.583725, 4.463225, 4.275611], [4.463225, 4.175275, 3.868389], [-0.287934, 0.0, 6.108], [3.167434, 2.8795, 6.108], [0.0, 0.0, 0.0], [2.8795, 2.8795, 0.0], [0.0, 0.0, 4.072], [2.8795, 2.8795, 4.072], [2.8795, 0.0, 2.036], [0.0, 2.8795, 2.036], [2.8795, 0.0, 6.108], [0.0, 2.8795, 6.108]]}, "structure_after_relaxing_A": {"symbols": ["O", "O", "O", "O", "O", "O", "O", "O", "O", "O", "O", "O", "Sn", "Sn", "Sn", "Sn", "Pb", "Pb", "Pb", "Pb"], "cell": [[5.759, 0.0, 0.0], [0.0, 5.759, 0.0], [0.0, 0.0, 8.124748]], "positions": [[1.300225, 1.57681, 7.831419], [4.179725, 1.30269, 0.293329], [1.579275, 4.45631, 7.831419], [4.458775, 4.18219, 0.293329], [0.369822, 0.029134, 2.031187], [2.509678, 2.908634, 2.031187], [1.300225, 1.57681, 4.355703], [4.179725, 1.30269, 3.769045], [1.579275, 4.45631, 4.355703], [4.458775, 4.18219, 3.769045], [5.389178, -0.029134, 6.093561], [3.249322, 2.850366, 6.093561], [0.0, -0.0, 0.0], [2.8795, 2.8795, 0.0], [0.0, -0.0, 4.062374], [2.8795, 2.8795, 4.062374], [2.92934, -0.06949, 2.031187], [-0.04984, 2.81001, 2.031187], [2.82966, 0.06949, 6.093561], [0.04984, 2.94899, 6.093561]]}}, {"material": "SrHf₀.₇₅Ti₀.₂₅O₃", "is_an_ordered_model_of_an_alloy": true, "strains_along_the_cell_vectors_in_the_plane_percent": [0.75, 0.75], "principal_strains_in_the_plane_percent": [0.75, 0.75], "strain_along_the_growth_percent": -0.3, "mean_bonds_A": {"Hf–O": 2.079, "Ti–O": 1.993}, "mean_B_O_B_angles_degrees": {"in the plane": 161.6, "across the plane": 160.5}, "electronic_permittivity_r2scan": 4.41, "share_of_exact_exchange": 0.227, "orbitals_of_the_edges_r2scan": {"valence": {"O 2p": 0.997}, "conduction": {"O 2p": 0.027, "Hf 5d": 0.205, "Ti 3d": 0.766}}, "gap_eV": {"r²SCAN": 3.143, "HSE06": 4.286, "dielectric-dependent hybrid": 4.821, "that hybrid with spin–orbit coupling": 4.819}, "structure_before_relaxing_A": {"symbols": ["O", "O", "O", "O", "O", "O", "O", "O", "O", "O", "O", "O", "Hf", "Hf", "Hf", "Ti", "Sr", "Sr", "Sr", "Sr"], "cell": [[5.759, 0.0, 0.0], [0.0, 5.759, 0.0], [0.0, 0.0, 8.046734]], "positions": [[1.295775, 1.583725, -0.201184], [4.175275, 1.295775, 0.201184], [1.583725, 4.463225, -0.201184], [4.463225, 4.175275, 0.201184], [0.287927, 0.0, 2.011684], [2.591573, 2.8795, 2.011684], [1.295775, 1.583725, 4.224552], [4.175275, 1.295775, 3.822183], [1.583725, 4.463225, 4.224552], [4.463225, 4.175275, 3.822183], [-0.287927, 0.0, 6.035051], [3.167427, 2.8795, 6.035051], [0.0, 0.0, 0.0], [2.8795, 2.8795, 0.0], [0.0, 0.0, 4.023367], [2.8795, 2.8795, 4.023367], [2.8795, 0.0, 2.011684], [0.0, 2.8795, 2.011684], [2.8795, 0.0, 6.035051], [0.0, 2.8795, 6.035051]]}, "structure_after_relaxing_A": {"symbols": ["O", "O", "O", "O", "O", "O", "O", "O", "O", "O", "O", "O", "Hf", "Hf", "Hf", "Ti", "Sr", "Sr", "Sr", "Sr"], "cell": [[5.759, 0.0, 0.0], [0.0, 5.759, 0.0], [0.0014, -0.010321, 8.059029]], "positions": [[1.214701, 1.659796, 7.796659], [4.089073, 1.212479, 0.241987], [1.671328, 4.5362, 7.817042], [4.545699, 4.088883, 0.26237], [0.359231, 0.069717, 2.022348], [2.554769, 2.916371, 2.081534], [1.411657, 1.536715, 4.271237], [4.218311, 1.403486, 3.803409], [1.542089, 4.345193, 4.25562], [4.348744, 4.211964, 3.787792], [5.40117, -0.080038, 6.036681], [3.205631, 2.832308, 5.977495], [-0.0, -0.0, -0.0], [2.8795, 2.8795, -0.0], [0.0007, -0.00516, 4.029515], [2.8802, 2.87434, 4.029515], [2.892316, -0.108381, 2.070244], [-0.012374, 2.782272, 2.073623], [2.868084, 0.09806, 5.988785], [0.013774, 2.966407, 5.985406]]}}], "superlattice": {"thicknesses_A": {"PbSnO₃": 22.3, "SrHf₀.₇₅Ti₀.₂₅O₃": 26.2}, "atoms_held": [1, 3, 6, 8, 11, 14, 17, 20, 23, 26, 29, 31, 34, 36, 39, 42, 45, 48, 51, 53, 56, 59, 63, 66, 70, 73, 76, 79, 82, 85, 89, 92, 95, 98, 102, 105, 108, 111, 115, 118], "structure_before_relaxing_A": {"symbols": ["O", "O", "O", "O", "O", "O", "O", "O", "O", "O", "O", "O", "O", "O", "O", "O", "O", "O", "O", "O", "O", "O", "O", "O", "O", "O", "O", "O", "O", "O", "O", "O", "O", "Sn", "Sn", "Sn", "Sn", "Sn", "Sn", "Sn", "Sn", "Sn", "Sn", "Sn", "Pb", "Pb", "Pb", "Pb", "Pb", "Pb", "Pb", "Pb", "Pb", "Pb", "Pb", "O", "O", "O", "O", "O", "O", "O", "O", "O", "O", "O", "O", "O", "O", "O", "O", "O", "O", "O", "O", "O", "O", "O", "O", "O", "O", "O", "O", "O", "O", "O", "O", "O", "O", "O", "O", "O", "O", "O", "Hf", "Hf", "Hf", "Hf", "Hf", "Hf", "Hf", "Hf", "Hf", "Hf", "Ti", "Ti", "Ti", "Sr", "Sr", "Sr", "Sr", "Sr", "Sr", "Sr", "Sr", "Sr", "Sr", "Sr", "Sr", "Sr"], "cell": [[5.759, 0.0, 0.0], [0.0, 5.759, 0.0], [0.00455, -0.033543, 48.534901]], "positions": [[1.304775, 1.543267, 48.241572], [1.300225, 1.57681, 7.831419], [1.300225, 1.57681, 15.956167], [4.179725, 1.30269, 8.418077], [4.179725, 1.30269, 16.542825], [1.583825, 4.422767, 48.241572], [1.579275, 4.45631, 7.831419], [1.579275, 4.45631, 15.956167], [4.458775, 4.18219, 8.418077], [4.458775, 4.18219, 16.542825], [0.369822, 0.029134, 2.031187], [0.369822, 0.029134, 10.155935], [0.369822, 0.029134, 18.280683], [2.509678, 2.908634, 2.031187], [2.509678, 2.908634, 10.155935], [2.509678, 2.908634, 18.280683], [1.300225, 1.57681, 4.355703], [1.300225, 1.57681, 12.480451], [1.300225, 1.57681, 20.605199], [4.179725, 1.30269, 3.769045], [4.179725, 1.30269, 11.893793], [4.179725, 1.30269, 20.018541], [1.579275, 4.45631, 4.355703], [1.579275, 4.45631, 12.480451], [1.579275, 4.45631, 20.605199], [4.458775, 4.18219, 3.769045], [4.458775, 4.18219, 11.893793], [4.458775, 4.18219, 20.018541], [5.389178, 5.729866, 6.093561], [5.389178, 5.729866, 14.218309], [3.249322, 2.850366, 6.093561], [3.249322, 2.850366, 14.218309], [3.249322, 2.850366, 22.343057], [0.0, 0.0, 0.0], [5.759, 0.0, 8.124748], [5.759, 0.0, 16.249496], [2.8795, 2.8795, 8.124748], [2.8795, 2.8795, 16.249496], [5.759, 0.0, 4.062374], [5.759, 0.0, 12.187122], [5.759, 0.0, 20.31187], [2.8795, 2.8795, 4.062374], [2.8795, 2.8795, 12.187122], [2.8795, 2.8795, 20.31187], [2.92934, 5.68951, 2.031187], [2.92934, 5.68951, 10.155935], [2.92934, 5.68951, 18.280683], [5.70916, 2.81001, 2.031187], [5.70916, 2.81001, 10.155935], [5.70916, 2.81001, 18.280683], [2.82966, 0.06949, 6.093561], [2.82966, 0.06949, 14.218309], [0.04984, 2.94899, 6.093561], [0.04984, 2.94899, 14.218309], [0.04984, 2.94899, 22.343057], [1.213651, 1.667537, 24.095444], [1.215051, 1.657216, 32.154473], [1.216451, 1.646895, 40.213502], [4.089423, 1.209899, 24.599801], [4.090823, 1.199578, 32.65883], [4.092223, 1.189257, 40.717859], [4.089073, 1.212479, 0.241987], [1.670278, 4.543941, 24.115827], [1.671678, 4.53362, 32.174856], [1.673078, 4.523299, 40.233885], [4.546049, 4.086303, 24.620184], [4.547449, 4.075982, 32.679213], [4.548849, 4.065661, 40.738242], [4.545699, 4.088883, 0.26237], [0.359581, 0.067137, 26.380162], [0.360981, 0.056816, 34.439191], [0.362381, 0.046495, 42.49822], [2.555119, 2.913791, 26.439348], [2.556519, 2.90347, 34.498377], [2.557919, 2.893149, 42.557406], [1.412007, 1.534135, 28.629051], [1.413407, 1.523814, 36.68808], [1.414807, 1.513493, 44.747109], [4.218661, 1.400906, 28.161223], [4.220061, 1.390585, 36.220252], [4.221461, 1.380264, 44.279281], [1.542439, 4.342613, 28.613434], [1.543839, 4.332292, 36.672463], [1.545239, 4.321971, 44.731492], [4.349094, 4.209384, 28.145606], [4.350494, 4.199063, 36.204635], [4.351894, 4.188742, 44.263664], [5.40012, 5.686703, 22.335466], [5.40152, 5.676382, 30.394495], [5.40292, 5.666061, 38.453524], [5.40432, 5.65574, 46.512553], [3.205981, 2.829728, 30.335309], [3.207381, 2.819407, 38.394338], [3.208781, 2.809086, 46.453367], [5.75935, -0.00258, 24.357814], [5.76075, -0.012901, 32.416843], [5.76215, -0.023222, 40.475872], [2.87985, 2.87692, 24.357814], [2.88125, 2.866599, 32.416843], [2.88265, 2.856278, 40.475872], [2.8795, 2.8795, -0.0], [5.76005, -0.00774, 28.387329], [5.76145, -0.018061, 36.446358], [5.76285, -0.028382, 44.505387], [2.88055, 2.87176, 28.387329], [2.88195, 2.861439, 36.446358], [2.88335, 2.851118, 44.505387], [2.892666, 5.648039, 26.428058], [2.894066, 5.637718, 34.487087], [2.895466, 5.627397, 42.546116], [5.746976, 2.779692, 26.431437], [5.748376, 2.769371, 34.490466], [5.749776, 2.75905, 42.549495], [2.867034, 0.105801, 22.28757], [2.868434, 0.09548, 30.346599], [2.869834, 0.085159, 38.405628], [2.871234, 0.074838, 46.464657], [0.014124, 2.963827, 30.34322], [0.015524, 2.953506, 38.402249], [0.016924, 2.943185, 46.461278]]}, "structure_after_relaxing_A": {"symbols": ["O", "O", "O", "O", "O", "O", "O", "O", "O", "O", "O", "O", "O", "O", "O", "O", "O", "O", "O", "O", "O", "O", "O", "O", "O", "O", "O", "O", "O", "O", "O", "O", "O", "Sn", "Sn", "Sn", "Sn", "Sn", "Sn", "Sn", "Sn", "Sn", "Sn", "Sn", "Pb", "Pb", "Pb", "Pb", "Pb", "Pb", "Pb", "Pb", "Pb", "Pb", "Pb", "O", "O", "O", "O", "O", "O", "O", "O", "O", "O", "O", "O", "O", "O", "O", "O", "O", "O", "O", "O", "O", "O", "O", "O", "O", "O", "O", "O", "O", "O", "O", "O", "O", "O", "O", "O", "O", "O", "O", "Hf", "Hf", "Hf", "Hf", "Hf", "Hf", "Hf", "Hf", "Hf", "Hf", "Ti", "Ti", "Ti", "Sr", "Sr", "Sr", "Sr", "Sr", "Sr", "Sr", "Sr", "Sr", "Sr", "Sr", "Sr", "Sr"], "cell": [[5.759, 0.0, 0.0], [0.0, 5.759, 0.0], [0.00455, -0.033543, 48.534901]], "positions": [[1.310782, 1.523694, 48.206666], [1.300225, 1.57681, 7.831419], [1.302603, 1.573372, 15.950157], [4.179725, 1.30269, 8.418077], [4.183595, 1.303902, 16.540583], [1.578921, 4.419967, 48.203564], [1.579275, 4.45631, 7.831419], [1.574651, 4.449604, 15.951484], [4.458775, 4.18219, 8.418077], [4.464424, 4.176242, 16.540863], [0.328926, -0.145272, 2.028859], [0.369822, 0.029134, 10.155935], [0.369166, 0.033746, 18.274479], [2.594596, 2.788084, 2.03123], [2.509678, 2.908634, 10.155935], [2.503298, 2.877381, 18.275143], [1.328757, 1.543243, 4.351991], [1.300225, 1.57681, 12.480451], [1.302519, 1.570114, 20.629803], [4.169076, 1.279359, 3.787397], [4.179725, 1.30269, 11.893793], [4.144413, 1.267216, 20.043173], [1.55129, 4.426729, 4.360267], [1.579275, 4.45631, 12.480451], [1.599667, 4.473797, 20.612096], [4.475909, 4.161432, 3.790737], [4.458775, 4.18219, 11.893793], [4.462521, 4.17177, 20.004909], [5.388609, 5.693546, 6.096564], [5.389178, 5.729866, 14.218309], [3.248799, 2.813235, 6.09333], [3.249322, 2.850366, 14.218309], [3.217134, 2.817681, 22.329395], [0.013228, 0.010602, -0.017609], [5.759, 0.0, 8.124748], [5.760559, -0.001012, 16.245313], [2.8795, 2.8795, 8.124748], [2.879215, 2.879785, 16.246945], [5.761045, 0.015111, 4.069102], [5.759, 0.0, 12.187122], [5.763967, -0.010405, 20.299209], [2.877332, 2.893821, 4.064157], [2.8795, 2.8795, 12.187122], [2.877025, 2.888476, 20.304382], [2.933121, 5.893681, 2.017087], [2.92934, 5.68951, 10.155935], [2.933737, 5.711326, 18.287558], [5.703356, 3.027133, 2.019289], [5.70916, 2.81001, 10.155935], [5.708137, 2.811805, 18.265665], [2.828636, 0.114049, 6.091802], [2.82966, 0.06949, 14.218309], [0.050324, 2.994526, 6.091001], [0.04984, 2.94899, 14.218309], [0.063605, 2.912804, 22.323978], [1.230418, 1.662609, 24.132714], [1.215051, 1.657216, 32.154473], [1.216292, 1.647004, 40.212422], [4.106765, 1.233332, 24.633782], [4.090823, 1.199578, 32.65883], [4.091436, 1.190652, 40.716027], [4.142539, 1.236873, 0.175757], [1.679107, 4.561245, 24.165128], [1.671678, 4.53362, 32.174856], [1.671957, 4.524145, 40.231939], [4.512688, 4.13468, 24.696952], [4.547449, 4.075982, 32.679213], [4.547794, 4.06645, 40.735344], [4.524535, 4.117782, 0.167593], [0.359215, 0.088794, 26.3801], [0.360981, 0.056816, 34.439191], [0.360018, 0.049375, 42.498513], [2.546979, 2.901399, 26.459206], [2.556519, 2.90347, 34.498377], [2.557052, 2.899053, 42.549813], [1.414493, 1.53289, 28.643168], [1.413407, 1.523814, 36.68808], [1.416032, 1.517666, 44.729342], [4.221319, 1.405697, 28.1748], [4.220061, 1.390585, 36.220252], [4.216355, 1.38082, 44.267428], [1.541119, 4.343459, 28.616688], [1.543839, 4.332292, 36.672463], [1.541935, 4.322373, 44.719762], [4.348339, 4.211838, 28.150331], [4.350494, 4.199063, 36.204635], [4.352106, 4.191799, 44.262034], [5.393655, 5.74999, 22.310261], [5.401062, 5.675454, 30.396408], [5.40292, 5.666061, 38.453524], [5.406339, 5.684441, 46.510706], [3.207865, 2.83513, 30.340787], [3.207381, 2.819407, 38.394338], [3.20628, 2.81083, 46.435068], [5.750196, -0.010834, 24.354071], [5.76075, -0.012901, 32.416843], [5.760836, -0.02292, 40.476302], [2.892893, 2.890215, 24.399714], [2.88125, 2.866599, 32.416843], [2.882045, 2.856966, 40.470075], [2.861501, 2.898741, -0.050893], [5.762211, -0.009537, 28.387826], [5.76145, -0.018061, 36.446358], [5.756341, -0.032554, 44.506337], [2.882968, 2.870132, 28.400411], [2.88195, 2.861439, 36.446358], [2.874051, 2.844854, 44.487142], [2.891217, 5.658548, 26.442234], [2.894066, 5.637718, 34.487087], [2.890812, 5.625599, 42.541819], [5.750196, 2.770967, 26.44849], [5.748376, 2.769371, 34.490466], [5.746166, 2.75716, 42.546391], [2.855842, 0.134218, 22.330638], [2.870478, 0.092266, 30.350271], [2.869834, 0.085159, 38.405628], [2.863087, 0.070587, 46.449586], [0.013988, 2.963587, 30.347302], [0.015524, 2.953506, 38.402249], [0.012692, 2.933124, 46.456485]]}}, "run_times": ["r²SCAN relaxation of a strained layer in the DFT code, 4 runs (20 atoms): 55 to 92 s each on 16 vCPUs (AMD EPYC, Intel Xeon).", "r²SCAN bands and permittivity of a strained layer in the DFT code, 2 runs (20 atoms): 135 to 284 s each on 16 vCPUs (AMD EPYC, Intel Xeon).", "r²SCAN, HSE06, dielectric-dependent hybrid and spin–orbit levels of a strained layer in the DFT code, 2 runs (20 atoms): 162 to 459 s each on 16 vCPUs (AMD EPYC, Intel Xeon).", "r²SCAN relaxation of the superlattice (120 atoms): 1,127 s on 16 vCPUs (Intel Xeon)."]}